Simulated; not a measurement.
{"formula": "Ba2Se", "space_group": "P-3m1", "property": "band gap", "method": {"name": "HSE06, without phonons or spin–orbit coupling", "program": "dft", "known_error": "In our tests HSE06 left no gap in two magnets that are measured to have one of about 1 eV or more."}, "notes": ["The calculation keeps the crystal's symmetry, so it could miss a gap that needs orbitals or charges to order, or atoms to pair.", "The remaining notes are on the crystal's structure and ground state.", "r²SCAN+rVV10 can give a metal moments that are too large, or that the real one lacks, and can choose the wrong order."], "caution": "The crystal's structure or ground state is in some doubt; see the notes after the results.", "values": {"band_gap_eV": 0.0}, "structure": {"cell": {"a": 4.624, "c": 7.82}, "sites": [["Ba", "2d", "1/3", "2/3", 0.2448], ["Se", "1a", 0, 0, 0]], "relaxed_in": "r²SCAN+rVV10", "starting_structure": "a calculated one from the Alexandria database"}, "ground_state": {"method": "r²SCAN+rVV10", "program": "dft", "energy_above_hull_meV_per_atom": 85, "band_gap_eV": 0.0, "magnetic_order": "ferrimagnetic"}, "notes_on_the_results": {"notes": ["Neither spin has a gap at the Fermi level in HSE06.", "The remaining notes are on the crystal's structure and ground state.", "In its magnetic order, a distortion shifts atoms by up to 0.03 Å, which is averaged out in the structure that is given."]}, "run_times": {"this_property": ["HSE06 single point with band energies (3 atoms, 144 k-points, bands at 4 k-points, spin-polarised): 43 s on 16 vCPUs (AMD EPYC)."]}}